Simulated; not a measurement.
{"formula": "Cs2GeBr5F", "space_group": "I4mm", "property": "band gap", "method": {"name": "HSE06, without phonons or spin–orbit coupling, but for the values that name the coupling", "program": "dft", "known_error": "In our tests on 31 oxides and halides of Zn, Cd, Ga, In, Ge, Sn or Sb, HSE06's gap was nearly always narrower than the measured one, by 0.55 eV on average."}, "structure": {"cell": {"a": 7.458, "c": 10.499}, "sites": [["Cs", "4b", 0, 0.5, 0], ["Ge", "2a", 0, 0, 0.2505], ["Br", "2a", 0, 0, 0.0122], ["Br", "8c", 0.2367, 0.2367, 0.2522], ["F", "2a", 0, 0, 0.4211]], "relaxed_in": "r²SCAN+rVV10", "starting_structure": "a calculated one from the Alexandria database"}, "values": {"band_gap_eV": 2.31, "gap_type": "direct", "valence_top_at": "Γ", "conduction_bottom_at": "Γ", "least_direct_gap_eV": 2.31, "band_gap_with_spin_orbit_eV": 2.27}, "ground_state": {"method": "r²SCAN+rVV10", "program": "dft", "energy_above_hull_meV_per_atom": 30, "band_gap_eV": 1.55, "magnetic_order": "none"}, "notes_on_the_results": {"notes": ["The gap with spin–orbit coupling is HSE06's, less the 0.04 eV that the coupling takes from the gap in r²SCAN on this structure."]}, "run_times": {"this_property": ["HSE06 single point with band energies (9 atoms, 3×3×3 k-mesh, bands at 3 k-points): 16 s on 16 vCPUs (Intel Xeon).", "r²SCAN single point, 2 runs (9 atoms): 7 s (3×3×3 k-mesh) and 18 s (5×5×5 k-mesh) on 4 vCPUs (Intel Xeon).", "r²SCAN single point with band energies, 2 runs (9 atoms, 3×3×3 k-mesh): 8 s (bands at 3 k-points) and 30 s (bands at 37 k-points) on 4 vCPUs (Intel Xeon).", "r²SCAN+SOC single point with band energies (9 atoms, 3×3×3 k-mesh, with a search for the band edges over many further k-points): 30 s on 16 vCPUs (Intel Xeon).", "Together these used 16 vCPU-minutes.", "Of these, the runs added for a study of the band edges with spin–orbit coupling (methods run: r²SCAN, r²SCAN+SOC) used 12 vCPU-minutes.", "A calculation may also rest on runs that weren't added for it."]}}